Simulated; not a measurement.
{"formula": "TiNbPdAl", "space_group": "P4mm", "property": "relaxed structure and formation energy", "method": {"name": "r²SCAN", "program": "dft", "known_error": "On alloys and other crystals with few anions or none in our tests, it missed measured formation enthalpies by 0.05 eV per atom and volumes by 1.5% on average. Its competing phases and elements may have used any of our builds. Put on one zero, their energies agreed within 0.13 meV per atom in nine of ten, but about one magnetic run in fifty ended in another state."}, "notes": ["A learned potential took the relaxation's first steps, and DFT finished it. No distortion of lower symmetry was looked for, except any that an order of spins or orbitals brings, so the crystal may be unstable against one.", "The hull is built from a list of measured and predicted phases of these elements, in the same method. Most of those were relaxed by a learned potential and then loosely by DFT, which in a few left the potential's cell as it was.", "In our tests the cohesive energies of 22 transition metals missed by 0.4 eV per atom on average, and a compound carries its elements' errors in proportion.", "The states at the Fermi level are averaged over about 0.1 eV.", "Our list of phases has no other structure of this formula, so none was compared."], "caution": "Some of these results are doubtful; see the notes after them.", "values": {"formation_energy_eV_per_atom": -0.478, "energy_above_hull_meV_per_atom": 60, "cohesive_energy_eV_per_atom": 5.18, "band_gap_eV": 0.0, "states_at_fermi_level_per_eV_per_atom": 0.4, "unenhanced_sommerfeld_coefficient_mJ_per_K2_per_mol_of_atoms": 0.94, "density_g_per_cm3": 7.1, "volume_Å3_per_atom": 16.04, "magnetic_order": "antiferromagnetic", "kind_of_order_is_decided_in_this_method": false, "net_moment_μB_per_formula_unit": 0.0, "dimensions_of_bonding": 3, "is_polar": true, "nearest_neighbours_Å": {"Pd–Al": 2.6, "Ti–Pd": 2.81, "Nb–Al": 2.85}, "neighbours": {"Ti": "4 Pd at 2.81 Å, 4 Ti at 2.86 Å and 4 Nb at 3.01 Å [cuboctahedron]", "Nb": "4 Al at 2.85 Å, 4 Nb at 2.86 Å and 4 Ti at 3.01 Å [cuboctahedron]", "Pd": "4 Al at 2.60 Å, 4 Ti at 2.81 Å and 4 Pd at 2.86 Å [cuboctahedron]", "Al": "4 Pd at 2.60 Å, 4 Nb at 2.85 Å and 4 Al at 2.86 Å [cuboctahedron]"}, "shortest_distances_of_other_pairs_Å": {"Ti–Al": 3.58, "Nb–Pd": 3.64}, "lowest_mixture_of_other_formulas": [{"formula": "Nb2Al", "space_group": "P4_2/mnm", "share_of_atoms": 0.281, "formation_energy_eV_per_atom": -0.349, "structure_is_from": "the Materials Project"}, {"formula": "Ti2Pd", "space_group": "I4/mmm", "share_of_atoms": 0.281, "formation_energy_eV_per_atom": -0.453, "structure_is_from": "the Materials Project"}, {"formula": "Pd2TiAl", "space_group": "Fm-3m", "share_of_atoms": 0.25, "formation_energy_eV_per_atom": -0.774, "structure_is_from": "the Materials Project"}, {"formula": "Nb2PdAl3", "space_group": "P6_3/mmc", "share_of_atoms": 0.188, "formation_energy_eV_per_atom": -0.64, "structure_is_from": "OQMD"}], "energy_above_that_mixture_meV_per_atom": 60}, "structure": {"cell": {"a": 2.865, "c": 7.817}, "sites": [["Ti", "1a", 0, 0, 0], ["Nb", "1b", 0.5, 0.5, 0.2849], ["Pd", "1b", 0.5, 0.5, 0.7503], ["Al", "1a", 0, 0, 0.5417]], "relaxed_in": "r²SCAN", "before_relaxation": {"source": "a calculated one from the Alexandria database", "space_group": "P4mm", "cell": {"a": 2.882, "c": 7.82}, "sites": [["Ti", "1a", 0, 0, 0], ["Nb", "1b", 0.5, 0.5, 0.279], ["Pd", "1b", 0.5, 0.5, 0.749], ["Al", "1a", 0, 0, 0.5373]]}}, "notes_on_the_results": {"notes": ["The formation energy is relative to ω-Ti (lower in r²SCAN than its usual form), bcc Nb, fcc Pd (ferromagnetic in r²SCAN, unlike the real metal; the moments lower that metal by about 10 meV per Pd atom) and fcc Al.", "The magnetic order is undecided, since the lowest states are too close to rank with confidence. DFT often gives a metal weak moments that the real one lacks, so this one's may not be real.", "In its magnetic order, a distortion strains the crystal by up to 0.6%, which is averaged out in the structure that is given."]}, "run_times": {"relaxation_and_ground_state": ["The learned potential PET-MAD, first guess at the structure, which DFT may not use (4 atoms): 10 s on 4 vCPUs (AMD EPYC).", "r²SCAN single point, 10 runs: from 6 s (4 atoms, 486 k-points, light settings) to 26 s (8 atoms, 288 k-points, spin-polarised, light settings) on 4 vCPUs (AMD EPYC), summing to 2.3 min.", "r²SCAN single point, 5 runs (spin-polarised): from 15 s (16 atoms, 180 k-points, light settings) to 30 s (8 atoms, 1,728 k-points) on 16 vCPUs (AMD EPYC), summing to 99 s.", "r²SCAN relaxation, 3 runs (4 atoms, 588 k-points): from 12 s (5 steps) to 21 s (spin-polarised, 5 steps) on 4 vCPUs (AMD EPYC), summing to 51 s.", "r²SCAN relaxation, 5 runs: from 15 s (4 atoms, 3,456 k-points, 5 steps) to 35 s (4 atoms, 3,456 k-points, spin-polarised, 5 steps) on 16 vCPUs (AMD EPYC), summing to 1.7 min.", "r²SCAN single point, 2 runs (8 atoms, spin-polarised, light settings): 59 s (243 k-points) and 70 s (288 k-points) on 4 vCPUs (AMD EPYC).", "r²SCAN single point with band energies (8 atoms, 700 k-points, bands at 276 k-points, spin-polarised): 22 s on 16 vCPUs (AMD EPYC).", "Together these used 82 vCPU-minutes."]}}